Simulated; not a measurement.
{"formula": "Cs2HfI6", "space_group": "Fm-3m", "property": "surface energy and band edges", "of": {"face": "(3 3 1)", "termination": "2 I (out of CsI3), with CsI (out of CsI3) at 1.30 Å and Hf at 1.96 Å beneath it as cut"}, "method": {"name": "r²SCAN+rVV10 on a slab, with HSE06 for the band edges that are marked so", "program": "dft", "known_error": "In our tests on ten faces, ionisation energies were on average 0.4 eV off in HSE06 and 0.8 in r²SCAN, and up to 1.1 and 1.7 too low (MgO), and seven faces' affinities 0.3 and 0.4 eV off on average, and up to 0.9 and 1.2; the surface energy is untested."}, "notes": ["The cut isn't flat, but goes round some atoms.", "The cut breaks 12.3 Cs–I (4.09 Å) bonds per nm², for the two new faces together.", "The slab is bare and stoichiometric. A learned potential (PET-OMat) chose its cut and starting positions, from which r²SCAN+rVV10 relaxed it, with its middle held. A reconstruction may have been missed.", "The remaining notes are on the crystal's structure and ground state.", "The gap of a halide in r²SCAN+rVV10 is typically 25 to 35% too narrow, by our tests.", "With spin–orbit coupling a gap in r²SCAN+rVV10 is usually too narrow, so it needn't be nearer the real one than the gap without."], "structure": {"cell": {"a": 11.579}, "sites": [["Cs", "8c", 0.25, 0.25, 0.25], ["Hf", "4a", 0, 0, 0], ["I", "24e", 0.2456, 0, 0]], "relaxed_in": "r²SCAN+rVV10", "starting_structure": "a measured one from the Crystallography Open Database", "slab": {"atoms": 54, "thickness_A": 15.9, "surface_cell": {"a": 8.19, "b": 18.31, "gamma": 77.1}}}, "values": {"surface_energy_J_per_m2": 0.17, "ionisation_energy_eV": 6.07, "electron_affinity_eV": 3.66, "ionisation_energy_hse06_eV": 6.42, "electron_affinity_hse06_eV": 3.39, "gap_at_face_eV": 2.41, "tensile_surface_stress_averaged_over_directions_N_per_m": 0.0, "outer_atoms_move_out_from_slab_middle_A": {"I": -0.02}}, "ground_state": {"method": "r²SCAN+rVV10", "program": "dft", "energy_above_hull_meV_per_atom": 0, "magnetic_order": "none"}, "notes_on_the_results": {"notes": ["The values leave out spin–orbit coupling, which takes the crystal's gap from 2.41 to 2.19 eV, and can move both band edges."]}, "run_times": {"this_property": ["The learned potential PET-OMat, first guess at the structure, which DFT may not use (9 atoms): 8 s on 4 vCPUs (Intel Xeon).", "The learned potential PET-OMat, screening and relaxations of candidate slabs, 3 runs (at most 128 atoms): from 47 s (1 face) to 2.6 min (7 faces) on 16 vCPUs, summing to 5.3 min.", "r²SCAN+rVV10 relaxation in a fixed cell, 6 runs (cell with vacuum): from 14 s (18 atoms, 4 k-points, 5 steps) to 68 s (54 atoms, 2 k-points, 5 steps) on 16 vCPUs (AMD EPYC), summing to 3.5 min.", "r²SCAN+rVV10 single point, 7 runs: from 9 s (9 atoms, 36 k-points) to 50 s (27 atoms, 4 k-points, cell with vacuum) on 4 vCPUs (AMD EPYC), summing to 3.1 min.", "r²SCAN+rVV10 single point, 5 runs (cell with vacuum): from 19 s (27 atoms, 6 k-points) to 74 s (54 atoms, 9 k-points) on 16 vCPUs (AMD EPYC), summing to 2.9 min.", "r²SCAN+rVV10 single point with band energies, 3 runs (cell with vacuum): from 24 s (27 atoms, 9 k-points, bands at 7 k-points) to 1.9 min (54 atoms, 9 k-points, bands at 9 k-points) on 16 vCPUs (AMD EPYC), summing to 3.7 min.", "r²SCAN+rVV10 single point with band energies, 2 runs (9 atoms, bands at 1 k-point): 6 s (3×3×3 k-mesh) and 6 s (16 k-points) on 4 vCPUs.", "HSE06 single point with band energies (9 atoms, 3×3×3 k-mesh, bands at 2 k-points): 15 s on 16 vCPUs (AMD EPYC).", "HSE06 single point, 3 runs (cell with vacuum): from 27 s (18 atoms, 4 k-points) to 2.4 min (36 atoms, 2 k-points) on 16 vCPUs (AMD EPYC), summing to 4.4 min.", "Together these used 5.6 vCPU-hours.", "These runs were for 3 cuts of its faces together."]}}